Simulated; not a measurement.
{"formula": "V6C2N", "space_group": "P-3m1", "property": "optical response and colour of a metal", "method": {"name": "r²SCAN", "program": "dft", "known_error": "In our tests on 21 metals, its reflectance near 633 nm missed the measured one by 4 percentage points in the median, but by 19 to 28 in copper, TiN and AuAl₂, and in an earlier test by 38 in VN."}, "notes": ["The spectrum is that of independent particles, without local fields or spin–orbit coupling. The free electrons' damping isn't calculated, but taken as 0.1 eV. The transitions between bands are smeared by 0.1 eV, and their lifetimes, which would smooth peaks and dips, are left out.", "A reflectance is a flat surface's at normal incidence, and the colour is that of its mirror reflection in daylight. They and ε are means over polarisations. The film is free-standing and has that mean ε, and the sunlight is AM1.5G. The sphere is far smaller than the wavelength, and a value for a range is a mean over photon energy.", "The lowest plasmon is taken as the first energy at which ε₁ rises through zero with an ε₂ under 2, or under 5 if that zero is sharp. The strongest peak of energy loss can lie far higher. Over 8 eV ε₁ often grazes zero, so the plasmon can be many eV wide, and another zero could have counted. Its energy hasn't been tested against measurement."], "structure": {"cell": {"a": 8.599, "c": 4.475}, "sites": [["V", "6i", 0.1116, 0.8884, 0.2533], ["V", "6i", 0.221, 0.779, 0.7425], ["V", "6i", 0.4466, 0.5534, 0.2569], ["C", "6g", 0.3338, 0, 0], ["N", "1a", 0, 0, 0], ["N", "2d", "1/3", "2/3", 0.5023]], "relaxed_in": "r²SCAN", "starting_structure": "a calculated one from the Alexandria database"}, "values": {"unscreened_plasma_energy_of_free_electrons_eV": 2.08, "least_unscreened_plasma_energy_over_polarisations_eV": 1.81, "polarisation_of_plasmon_and_onset": "along c", "lowest_plasmon_eV": 13.37, "interband_onset_eV": null, "reflectance_percent": {"450 nm": 56, "550 nm": 57, "633 nm": 57, "650 nm": 57}, "permittivity_at_633_nm": {"ε1": 3.2, "ε2": 27}, "interband_ε2": {"0.5 eV": 87, "0.75 eV": 59, "1 eV": 44, "1.25 eV": 37, "1.5 eV": 31, "2 eV": 27, "3 eV": 18, "5 eV": 8.7}, "colour_CIELAB": {"L*": 80, "a*": -1, "b*": 1, "C*": 1}, "sunlight_absorbed_by_an_opaque_piece_percent": 40, "daylight_through_a_10_nm_film_percent": 17, "width_of_hyperbolic_range_eV": 0.0, "absorption_of_a_small_sphere_in_water_um2_per_um3": {"400 to 700 nm": 11, "700 to 1350 nm": 4.0}, "mean_interband_ε2_from_800_to_2500_nm": 48}, "ground_state": {"method": "r²SCAN", "program": "dft", "energy_above_hull_meV_per_atom": 5, "magnetic_order": "none"}, "notes_on_the_results": {"notes": ["The free electrons' plasma energy is 2.08 eV (1.8 across c and 2.5 along c). The plasmon is given for light polarised along c, where the crystal conducts best. That polarisation's ε₁ first rises through zero at 0.23 eV, but with an ε₂ of 197 that is too damped to count as a plasmon. The lowest zero that is sharp, or has little loss, is the plasmon at 13.37 eV.", "For light polarised along c, the ε₂ of the transitions between bands is already over 1 at 0.3 eV, the lowest energy that is looked at, so no onset is given. A clear window, in which it stays under 1 just above the plasmon, is looked for only where the plasmon lies under 5 eV.", "The absorption of a small sphere of it in water has no strong, clear peak between 0.5 and 5 eV, but rises to 58 μm² per μm³ by 5 eV. The sphere's plasmon needs ε₁ near −3.5 and a small ε₂.", "From 0.38 eV to 0.96 eV, ε₁ is negative for one polarisation and positive for another, and that is the widest of several such stretches. But to count as hyperbolic it has to be larger in size than ε₂ in both, and no such range is 0.05 eV wide. Within that stretch it comes nearest at 0.72 eV, where ε is 10 + 62i across c and −11 + 65i along c."]}, "run_times": {"this_property": ["r²SCAN single point with independent-particle optics (27 atoms, 250 k-points, 324 bands, k·p interpolation between the k-points): 2.1 min on 16 vCPUs (Intel Xeon)."]}}